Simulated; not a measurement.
{"formula": "TlP5", "space_group": "Pmc2_1", "property": "orbital make-up of the electronic states", "method": {"name": "r²SCAN, with Löwdin's projections of the states", "program": "our DFT code", "known_error": "In our tests on 61 crystals, our DFT code and VASP agreed within 0.05 eV on a centre and 1 point on a share nine times in ten, but another choice of orbitals often changes a share by 10 to 60% of itself, and typically moves a centre by 0.1 eV, or by 0.3 for an early metal's d and 0.7 for a metal's p."}, "notes": ["Our DFT code projects the states on free atoms' orbitals, made orthogonal by Löwdin's method, and our own script averages over energy, so counts and shares are approximate.", "A shell's centre is the mean energy of the middle 80% of its filled states, over all its element's atoms, and its marks are the means around their 10% and 90% points. Its count includes its share of the bonds, so a formally empty shell has one too.", "Energies are from the valence-band top, and states are counted down to −17 eV. A shell may have gaps between its marks, so its centre is a mean and needn't be a level. Weight in a distant band can pull a mark far out, and the centre too.", "The shares of the highest filled and the lowest empty state are means over any states that are degenerate with them. Those within 0.3 eV can differ, since a flatter band nearby can outweigh that state.", "The rest of the states lies in shells that aren't named, such as most elements' outer s, or in no orbital, as between the atoms.", "These states are calculated without spin–orbit coupling, which would split Tl 6p.", "The remaining notes are on the crystal's structure and ground state.", "The gap in r²SCAN is typically 20 to 30% too narrow, by our tests."], "caution": "The crystal's structure or ground state is in some doubt; see the notes after the results.", "values": {"filled_shells": {"Tl 6s": {"electrons_per_atom": 1.9, "centre_eV": -4.38, "lower_mark_eV": -6.3, "upper_mark_eV": -1.1}, "Tl 6p": {"electrons_per_atom": 1.1, "centre_eV": -3.11, "lower_mark_eV": -11.2, "upper_mark_eV": -0.5}, "P 3p": {"electrons_per_atom": 3.3, "centre_eV": -3.72, "lower_mark_eV": -9.8, "upper_mark_eV": -0.6}}, "shares_within_0.3_eV_of_the_valence_band_top_percent": {"P 3p": 81, "Tl 6s": 8, "Tl 6p": 5, "the rest": 7}, "shares_within_0.3_eV_of_the_conduction_band_bottom_percent": {"P 3p": 63, "Tl 6p": 15, "Tl 6s": 1, "the rest": 21}, "shares_of_the_highest_filled_state_percent": {"P 3p": 77, "Tl 6s": 13, "Tl 6p": 5, "the rest": 5}, "shares_of_the_lowest_empty_state_percent": {"P 3p": 42, "Tl 6p": 27, "Tl 6s": 1, "the rest": 31}}, "structure": {"cell": {"a": 6.507, "b": 7.106, "c": 12.334}, "sites": [["Tl", "2a", 0, 0.0247, 0], ["Tl", "2b", 0.5, 0.2223, 0.3412], ["P", "2a", 0, 0.3483, 0.8313], ["P", "2a", 0, 0.3521, 0.2992], ["P", "2a", 0, 0.3877, 0.1266], ["P", "2b", 0.5, 0.1805, 0.9817], ["P", "2b", 0.5, 0.352, 0.834], ["P", "2b", 0.5, 0.3851, 0.1125], ["P", "4c", 0.2499, 0.2248, 0.7329], ["P", "4c", 0.2466, 0.4107, 0.5833]], "relaxed_in": "r²SCAN", "starting_structure": "a measured one from the Crystallography Open Database"}, "ground_state": {"method": "r²SCAN", "program": "our DFT code", "energy_above_hull_meV_per_atom": 0, "magnetic_order": "none"}, "notes_on_the_results": {"notes": ["The remaining notes are on the crystal's structure and ground state.", "Its volume ends 5% larger than in the measured structure from which it began, which is beyond the usual error."]}, "run_times": {"this_property": ["Our DFT code, r²SCAN single point with density of states (24 atoms, 48 k-points, 360-point k-mesh for the density of states): 73 s on 16 vCPUs (AMD EPYC)."]}}